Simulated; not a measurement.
{"formula": "Au2(SeO3)2(SeO4)", "space_group": "Cmc2_1", "property": "orbital make-up of the electronic states", "method": {"name": "r²SCAN+rVV10, with Löwdin's projections of the states", "program": "our DFT code", "known_error": "In our tests on 61 crystals, our DFT code and VASP agreed within 0.05 eV on a centre and 1 point on a share nine times in ten, but another choice of orbitals often changes a share by 10 to 60% of itself, and typically moves a centre by 0.1 eV, or by 0.3 for an early metal's d and 0.7 for a metal's p."}, "notes": ["Our DFT code projects the states on free atoms' orbitals, made orthogonal by Löwdin's method, and our own script averages over energy, so counts and shares are approximate.", "A shell's centre is the mean energy of the middle 80% of its filled states, over all its element's atoms, and its marks are the means around their 10% and 90% points. Its count includes its share of the bonds, so a formally empty shell has one too.", "What a shell has below the lowest energy that is counted, as in the 2s bands of N, O and F, is left out, so its count can be short.", "Energies are from the valence-band top, and states are counted down to −12 eV. A shell may have gaps between its marks, so its centre is a mean and needn't be a level. Weight in a distant band can pull a mark far out, and the centre too.", "The shares of the highest filled and the lowest empty state are means over any states that are degenerate with them. Those within 0.3 eV can differ, since a flatter band nearby can outweigh that state.", "The rest of the states lies in shells that aren't named, such as most elements' outer s, or in no orbital, as between the atoms. Most metals' empty p shells aren't projected on, so their neighbours' counts and shares take in part of that weight.", "These states are calculated without spin–orbit coupling, which would split Au 5d and Se 4p.", "The remaining notes are on the crystal's structure and ground state.", "In our tests on compounds of Rh, Ir, Pd, Pt or Au with oxygen or a halogen, the gap in r²SCAN+rVV10 was typically 30 to 50% narrower than HSE06's, which may itself be too wide."], "values": {"filled_shells": {"Au 5d": {"electrons_per_atom": 8.8, "centre_eV": -3.41, "lower_mark_eV": -6.6, "upper_mark_eV": -0.8}, "Se 4p": {"electrons_per_atom": 1.9, "centre_eV": -5.07, "lower_mark_eV": -7.3, "upper_mark_eV": -1.7}, "O 2p": {"electrons_per_atom": 4.8, "centre_eV": -2.92, "lower_mark_eV": -7.0, "upper_mark_eV": -0.6}}, "shares_within_0.3_eV_of_the_valence_band_top_percent": {"O 2p": 74, "Au 5d": 22, "Se 4p": 2, "the rest": 3}, "shares_within_0.3_eV_of_the_conduction_band_bottom_percent": {"Au 5d": 42, "O 2p": 35, "Se 4p": 9, "the rest": 14}, "shares_of_the_highest_filled_state_percent": {"O 2p": 77, "Au 5d": 22, "the rest": 1}, "shares_of_the_lowest_empty_state_percent": {"Au 5d": 44, "O 2p": 32, "Se 4p": 10, "the rest": 15}}, "structure": {"cell": {"a": 16.738, "b": 6.293, "c": 8.269}, "sites": [["Au", "8b", 0.1597, 0.0324, 0], ["Se", "4a", 0, 0.1351, 0.6558], ["Se", "8b", 0.1605, 0.4587, 0.3785], ["O", "4a", 0, 0.2349, 0.476], ["O", "4a", 0, 0.2897, 0.8111], ["O", "8b", 0.0793, 0.0362, 0.1783], ["O", "8b", 0.1533, 0.3461, 0.0219], ["O", "8b", 0.1698, 0.2776, 0.535], ["O", "8b", 0.2402, 0.0287, 0.8212]], "relaxed_in": "r²SCAN+rVV10", "starting_structure": "a measured one from the Crystallography Open Database"}, "ground_state": {"method": "r²SCAN+rVV10", "program": "our DFT code", "energy_above_hull_meV_per_atom": 8, "magnetic_order": "none"}, "run_times": {"this_property": ["Our DFT code, r²SCAN+rVV10 single point with density of states (30 atoms, 75 k-points, 700-point k-mesh for the density of states): 2.1 min on 16 vCPUs (AMD EPYC)."]}}